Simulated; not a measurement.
{"formula": "CaLaAsTe", "space_group": "R3m", "property": "effective masses", "method": {"name": "r²SCAN+rVV10 without spin–orbit coupling or phonons, as the bare bands' conductivity masses, averaged over each edge's carriers at 300 K", "program": "The DFT code and BoltzTraP2 26.3.1", "known_error": "In our tests against HSE06 with spin–orbit coupling, r²SCAN's mean masses were 8% off for the electrons of 12 semiconductors and 13% off for the holes of nine, which were mostly too light."}, "notes": ["A carrier's mass is the harmonic mean over directions.", "The distance to the next band is the least at one k-point, among the states within 0.1 eV of the edge.", "Spin–orbit coupling on its heavy atoms can change the masses markedly.", "Spin–orbit coupling splits a degenerate valence top, and can make the holes' density-of-states mass lighter.", "Coordinates of k are in the reciprocal axes of the conventional cell.", "The remaining notes are on the crystal's structure and ground state.", "Without spin–orbit coupling, a narrow gap in r²SCAN+rVV10 of a compound of Sb, Te, Hg or Tl can be too wide as well as too narrow.", "With spin–orbit coupling a gap in r²SCAN+rVV10 is usually too narrow, so it needn't be nearer the real one than the gap without."], "values": {"electron_mass_mₑ": 0.38, "electron_masses_by_direction_mₑ": {"in the ab plane": 0.38, "along c": 0.37}, "electron_density_of_states_mass_mₑ": 1.0, "effective_density_of_conduction_states_at_300_K_per_cm3": 2.6e+19, "conduction_bottom_at": "zone-boundary point k = (0, 0.5, 1)", "distance_to_the_next_conduction_band_eV": 1.66, "hole_mass_mₑ": 0.73, "hole_masses_by_direction_mₑ": {"in the ab plane": 0.78, "along c": 0.64}, "hole_density_of_states_mass_mₑ": 1.1, "effective_density_of_valence_states_at_300_K_per_cm3": 3e+19, "valence_top_at": "Γ", "distance_to_the_next_valence_band_eV": 0.0}, "structure": {"cell": {"a": 4.428, "c": 21.755}, "sites": [["Ca", "3a", 0, 0, 0], ["La", "3a", 0, 0, 0.4823], ["As", "3a", 0, 0, 0.7434], ["Te", "3a", 0, 0, 0.2449]], "relaxed_in": "r²SCAN+rVV10", "starting_structure": "a calculated one from the Alexandria database"}, "ground_state": {"method": "r²SCAN+rVV10", "program": "dft", "energy_above_hull_meV_per_atom": 53, "magnetic_order": "none"}, "notes_on_the_results": {"notes": ["Two bands meet at the valence top."]}, "run_times": {"this_property": ["r²SCAN+rVV10 single point with band energies, 4 runs (4 atoms, 108 k-points): from 9 s (bands at 58 k-points) to 20 s (bands at 252 k-points) on 4 vCPUs (AMD EPYC), summing to 62 s.", "r²SCAN+rVV10 single point with band energies, 2 runs (4 atoms, 108 k-points, bands at 320 k-points): 9 to 11 s each on 16 vCPUs (AMD EPYC).", "BoltzTraP2, band interpolation and Boltzmann transport (4 atoms, 4 bands, 736 irreducible k-points): 40 s on 4 vCPUs (AMD EPYC).", "Together these used 12 vCPU-minutes."]}}